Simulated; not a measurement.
{"material": "amorphous SiO₂/largely crystalline HfO₂ with an oxide layer of 50% Hg and 50% Zr", "family": "dipole layers between amorphous silica and largely crystalline hafnia", "design": {"dopant": "Zr", "codopant": "Hg", "share": 50}, "added_cations_1e14_per_cm2": {"Hg": 3.63, "Zr": 3.63}, "method": "Learned potentials made this structure. NEP89 quenched the two films, and PET-MAD relaxed them, and then, with every mass set to 25 u, melted the middle of the stack at 5000 K, held it at 3200 K for 4.5 ps, cooled it to 1400 K in 9 ps and then to 100 K, and relaxed it. r²SCAN at 500 eV (PAW, Γ point, dipole correction) then relaxed it for up to 12 steps, towards 0.12 eV/Å. Atoms tagged 0 stayed where the potentials put them, and those tagged 2 moved as one body. The undoped stacks' and crystalline oxides' values were calculated beforehand in the DFT code, with the same PAW files. A threshold shift is the vacuum step of a blank, which is the same stack with a layer of HfO₂, less this stack's.", "check_against_measurements": "This method missed its check: for six elements, differences between mean shifts were 0.32 V off, where 0.25 was allowed and predicting no change gives 0.44. That supports a large change's direction, and not its size. The other quantities are unchecked. No measured shift was compared for Hg. No measured shift was compared for Zr.", "limits": "There is no silicon channel, gate metal or fixed charge, and the layer was put at the interface by hand. The potentials have no explicit long-range electrostatics. PET-MAD's energies favour large dipoles more than r²SCAN's do, so it probably exaggerates differences between layers. The slab's free faces can set its gap. The melt's height is fixed by an assumed volume for each oxide, which the added thickness mostly repeats.", "note": "This is one small glass. Its step scatters from glass to glass by 0.6 to 1.2 V, depending on the layer, so only the mean of many is a prediction. A state's shares are as the DFT code divides it among the atoms, and another division would give other shares.", "zero_of_the_shifts": "The blank only adds HfO₂ to HfO₂, which should shift nothing, yet its vacuum step lies 0.26 ± 0.05 V from that of the stack with no layer, for an unknown cause. So the zero of these shifts is unsure by about that much, and those from the blank were mostly more negative than the measured ones.", "r2SCAN": {"vacuum_step_hafnia_less_silica_eV": -0.206, "slab_gap_eV": 2.003, "highest_filled_state_shares": {"O": 0.96, "Si": 0.0, "Hf": 0.04, "Zr": 0.0, "Hg": 0.0}, "lowest_empty_state_shares": {"O": 0.49, "Si": 0.03, "Hf": 0.03, "Zr": 0.01, "Hg": 0.44}, "threshold_shift_V": -1.797, "largest_force_left_eV_per_angstrom": 0.114, "dopants": {"Hg": {"effective_coordination_number": 2.58, "oxygen_bond_angstrom": 2.128, "share_of_its_oxygens_on_Si": 0.5, "share_of_its_oxygens_on_Hf": 0.83}, "Zr": {"effective_coordination_number": 5.4, "oxygen_bond_angstrom": 2.1, "share_of_its_oxygens_on_Si": 0.37, "share_of_its_oxygens_on_Hf": 0.74}}, "Si_O_Si_bridges": 40, "oxygens_on_one_Si": 16, "O_O_bonds": 0}, "structure_from_the_learned_potentials": {"cell_angstrom": [10.5, 10.5, 30.0], "elements": "O O Si O Si Si Si O O O O Si O O O O O O O Si O Si O Si O Si Si O O Si O Si O O O O O Si O O Si O Si Si O O Si O O O O Si Si O O O Si O Si O O O O O O O O Si O Si Si O Hf O O Hf O Hf O O Hf O Hf O O O O O Hf Hf O O Hf O O O O Hf O O Hf O O O O O O O Hf Hf O O O O Hf O Hf O Hf Hf O O Hf Hf Hf O O Hf O O Hf O Hf O O O O Hf O Hf O O O O O O Zr Zr Hg Zr Zr O O Hg O O Hg O Hg O O O O O", "tags": "01110001101101101001010101101101101111000100010111111011000110001001110122111111122221211221121121211211112212212122222112221121222221112211212111111111111111111111", "positions_angstrom": [[1.367, 3.552, 9.42], [1.367, 5.136, 11.556], [7.012, 4.651, 9.884], [4.194, 5.678, 12.893], [2.68, 0.043, 7.624], [1.785, 3.06, 7.923], [7.221, 2.867, 6.308], [4.385, 0.624, 12.321], [8.75, 9.179, 11.304], [1.906, 1.447, 7.856], [7.36, 1.016, 11.361], [4.618, 9.501, 12.246], [5.672, 4.278, 9.011], [8.918, 3.14, 18.441], [6.263, 9.716, 16.051], [3.459, 10.0, 8.97], [10.463, 3.402, 13.642], [0.466, 3.497, 6.998], [2.461, 7.602, 8.95], [0.464, 2.167, 12.703], [6.526, 1.433, 5.907], [10.403, 10.068, 13.86], [8.234, 2.994, 7.66], [7.385, 9.952, 10.973], [9.153, 5.465, 6.93], [6.859, 8.415, 16.899], [8.241, 2.352, 11.504], [6.089, 9.77, 7.141], [3.637, 1.734, 14.661], [4.809, 1.735, 13.442], [8.081, 5.749, 9.249], [10.297, 8.814, 11.116], [1.812, 2.594, 11.902], [5.876, 3.805, 6.521], [0.783, 0.965, 13.746], [10.476, 7.219, 11.149], [6.178, 5.104, 11.242], [2.038, 3.85, 10.871], [10.291, 7.312, 8.244], [7.688, 7.738, 7.719], [4.943, 3.433, 7.832], [9.813, 1.892, 11.578], [8.811, 6.591, 8.051], [9.366, 3.856, 6.778], [3.839, 0.305, 6.477], [3.756, 8.642, 11.139], [5.399, 0.698, 6.873], [3.628, 4.159, 10.775], [9.303, 5.227, 12.313], [6.169, 9.266, 11.812], [0.604, 6.555, 13.709], [0.194, 6.024, 12.194], [9.007, 4.165, 13.543], [5.242, 8.067, 8.931], [7.894, 3.358, 10.304], [5.775, 7.229, 16.864], [3.756, 8.474, 9.502], [8.5, 3.417, 5.389], [6.584, 8.789, 8.308], [5.032, 3.166, 12.747], [8.481, 2.683, 15.468], [1.533, 9.385, 7.328], [3.312, 3.668, 7.621], [7.314, 9.8, 9.357], [8.838, 10.486, 13.908], [0.505, 9.265, 9.721], [5.182, 1.82, 8.063], [8.02, 1.773, 18.668], [7.924, 3.121, 12.911], [4.774, 4.551, 11.862], [1.046, 8.33, 8.507], [1.455, 0.165, 18.466], [8.497, 9.711, 23.077], [4.999, 0.646, 24.604], [10.418, 8.631, 19.004], [0.843, 9.34, 17.014], [5.48, 6.864, 19.939], [1.545, 5.511, 17.736], [5.004, 4.42, 20.956], [8.531, 9.591, 20.954], [10.299, 3.724, 20.168], [10.244, 5.578, 22.796], [1.492, 4.459, 23.081], [3.247, 0.323, 22.792], [3.245, 5.57, 22.786], [3.102, 8.443, 18.986], [10.247, 0.328, 22.784], [2.628, 9.526, 16.079], [9.706, 6.813, 15.596], [6.746, 7.046, 24.178], [1.494, 0.645, 24.605], [8.917, 0.48, 18.647], [4.332, 10.391, 15.726], [1.492, 3.087, 24.555], [6.761, 4.78, 18.558], [1.593, 9.936, 20.962], [4.991, 3.088, 24.559], [10.188, 7.257, 20.416], [3.244, 3.044, 22.599], [0.052, 5.677, 19.292], [3.032, 10.318, 19.641], [8.493, 5.898, 24.611], [4.863, 9.382, 20.82], [1.527, 4.258, 21.044], [3.14, 5.678, 19.296], [7.002, 1.781, 17.318], [10.245, 8.301, 22.598], [6.745, 8.3, 22.594], [6.772, 8.586, 20.354], [10.246, 7.048, 24.183], [4.996, 5.897, 24.6], [1.537, 7.086, 21.014], [10.247, 3.052, 22.597], [8.545, 4.367, 20.971], [3.246, 7.043, 24.174], [3.246, 8.296, 22.59], [10.247, 1.795, 24.179], [6.747, 0.327, 22.787], [6.746, 1.793, 24.182], [5.274, 1.971, 18.566], [3.292, 5.727, 16.704], [8.497, 0.645, 24.605], [1.496, 9.71, 23.076], [3.246, 1.793, 24.183], [10.221, 10.436, 20.1], [1.413, 3.549, 18.565], [8.495, 8.34, 24.551], [3.402, 7.373, 20.576], [4.995, 8.338, 24.548], [8.498, 3.087, 24.553], [4.995, 4.455, 23.08], [6.746, 5.574, 22.789], [8.496, 4.462, 23.083], [3.848, 1.681, 20.016], [4.322, 3.635, 18.348], [8.058, 6.956, 20.504], [1.498, 8.338, 24.549], [4.997, 9.709, 23.076], [0.928, 4.515, 16.047], [6.841, 5.287, 20.437], [1.498, 5.897, 24.606], [6.864, 1.871, 19.791], [6.741, 3.048, 22.602], [0.071, 1.822, 20.25], [7.012, 8.894, 18.436], [4.138, 9.002, 13.758], [4.877, 5.708, 17.889], [7.929, 4.214, 16.769], [5.126, 5.302, 14.629], [3.243, 3.672, 20.233], [7.873, 0.859, 15.425], [9.126, 5.7, 17.1], [5.983, 1.133, 14.407], [0.465, 2.091, 17.3], [0.204, 8.902, 14.961], [4.297, 0.505, 17.62], [2.299, 3.264, 15.284], [0.774, 7.252, 16.825], [2.379, 7.761, 13.842], [8.574, 5.168, 14.74], [0.482, 9.401, 12.454], [5.953, 4.578, 16.26], [8.263, 8.092, 16.104], [10.123, 0.429, 16.33]]}, "structure_after_r2SCAN": {"cell_angstrom": [10.5, 10.5, 30.0], "elements": "O O Si O Si Si Si O O O O Si O O O O O O O Si O Si O Si O Si Si O O Si O Si O O O O O Si O O Si O Si Si O O Si O O O O Si Si O O O Si O Si O O O O O O O O Si O Si Si O Hf O O Hf O Hf O O Hf O Hf O O O O O Hf Hf O O Hf O O O O Hf O O Hf O O O O O O O Hf Hf O O O O Hf O Hf O Hf Hf O O Hf Hf Hf O O Hf O O Hf O Hf O O O O Hf O Hf O O O O O O Zr Zr Hg Zr Zr O O Hg O O Hg O Hg O O O O O", "tags": "01110001101101101001010101101101101111000100010111111011000110001001110122111111122221211221121121211211112212212122222112221121222221112211212111111111111111111111", "positions_angstrom": [[1.367, 3.552, 9.42], [1.465, 5.153, 11.512], [7.028, 4.633, 9.881], [4.24, 5.604, 12.903], [2.68, 0.043, 7.624], [1.785, 3.06, 7.923], [7.221, 2.867, 6.308], [4.506, 0.549, 12.258], [8.806, 9.154, 11.294], [1.906, 1.447, 7.856], [7.427, 0.988, 11.358], [4.713, 9.424, 12.223], [5.672, 4.278, 9.011], [9.233, 3.101, 18.332], [6.549, 9.698, 15.943], [3.459, 10.0, 8.97], [10.562, 3.389, 13.579], [0.466, 3.497, 6.998], [2.461, 7.602, 8.95], [0.548, 2.159, 12.646], [6.526, 1.433, 5.907], [10.588, 10.065, 13.844], [8.234, 2.994, 7.66], [7.446, 9.922, 10.97], [9.153, 5.465, 6.93], [7.144, 8.424, 16.83], [8.302, 2.336, 11.472], [6.089, 9.77, 7.141], [3.842, 1.599, 14.621], [4.969, 1.652, 13.368], [8.081, 5.749, 9.249], [10.354, 8.798, 11.127], [1.893, 2.585, 11.846], [5.876, 3.805, 6.521], [0.938, 0.968, 13.672], [10.529, 7.205, 11.136], [6.22, 5.079, 11.243], [2.102, 3.851, 10.843], [10.291, 7.312, 8.244], [7.688, 7.738, 7.719], [4.943, 3.433, 7.832], [9.877, 1.884, 11.534], [8.811, 6.591, 8.051], [9.366, 3.856, 6.778], [3.839, 0.305, 6.477], [3.794, 8.612, 11.131], [5.399, 0.698, 6.873], [3.692, 4.134, 10.736], [9.391, 5.183, 12.26], [6.255, 9.178, 11.782], [0.703, 6.518, 13.666], [0.272, 6.001, 12.164], [9.099, 4.134, 13.516], [5.242, 8.067, 8.931], [7.911, 3.328, 10.267], [6.051, 7.252, 16.8], [3.756, 8.474, 9.502], [8.5, 3.417, 5.389], [6.584, 8.789, 8.308], [5.093, 3.099, 12.69], [8.67, 2.693, 15.322], [1.533, 9.385, 7.328], [3.312, 3.668, 7.621], [7.314, 9.8, 9.357], [9.016, 10.43, 13.861], [0.505, 9.265, 9.721], [5.182, 1.82, 8.063], [8.348, 1.732, 18.581], [7.992, 3.12, 12.864], [4.819, 4.504, 11.855], [1.046, 8.33, 8.507], [1.78, 0.12, 18.358], [8.861, 9.695, 22.962], [5.363, 0.631, 24.489], [10.753, 8.605, 18.91], [1.064, 9.302, 16.965], [5.83, 6.841, 19.853], [1.878, 5.485, 17.614], [5.352, 4.409, 20.843], [8.879, 9.568, 20.848], [10.65, 3.712, 20.046], [10.608, 5.563, 22.681], [1.856, 4.444, 22.966], [3.611, 0.307, 22.678], [3.609, 5.555, 22.671], [3.472, 8.387, 18.92], [10.611, 0.312, 22.67], [2.878, 9.418, 16.032], [9.957, 6.766, 15.531], [7.11, 7.031, 24.063], [1.858, 0.629, 24.491], [9.268, 0.455, 18.577], [4.562, 10.293, 15.662], [1.856, 3.072, 24.44], [7.097, 4.781, 18.464], [1.946, 9.908, 20.848], [5.355, 3.073, 24.444], [10.533, 7.229, 20.331], [3.608, 3.029, 22.484], [0.412, 5.667, 19.19], [3.384, 10.268, 19.521], [8.858, 5.883, 24.497], [5.226, 9.389, 20.714], [1.88, 4.221, 20.926], [3.474, 5.63, 19.198], [7.324, 1.723, 17.232], [10.609, 8.286, 22.484], [7.109, 8.284, 22.48], [7.113, 8.565, 20.264], [10.61, 7.033, 24.068], [5.36, 5.882, 24.486], [1.881, 7.047, 20.927], [10.611, 3.036, 22.483], [8.908, 4.358, 20.853], [3.611, 7.028, 24.059], [3.61, 8.281, 22.475], [10.611, 1.78, 24.064], [7.111, 0.312, 22.672], [7.111, 1.778, 24.068], [5.586, 1.916, 18.481], [3.63, 5.753, 16.612], [8.861, 0.63, 24.49], [1.86, 9.695, 22.962], [3.61, 1.778, 24.068], [10.574, 10.432, 20.038], [1.736, 3.523, 18.416], [8.859, 8.325, 24.436], [3.746, 7.312, 20.508], [5.359, 8.323, 24.433], [8.862, 3.071, 24.438], [5.359, 4.44, 22.965], [7.111, 5.559, 22.674], [8.86, 4.447, 22.968], [4.18, 1.644, 19.917], [4.677, 3.592, 18.238], [8.408, 6.937, 20.392], [1.862, 8.323, 24.434], [5.361, 9.694, 22.962], [1.307, 4.509, 15.9], [7.2, 5.27, 20.348], [1.862, 5.882, 24.492], [7.188, 1.856, 19.694], [7.105, 3.033, 22.487], [0.447, 1.811, 20.115], [7.312, 8.943, 18.35], [4.313, 8.923, 13.738], [5.201, 5.701, 17.823], [8.203, 4.198, 16.697], [5.306, 5.304, 14.585], [3.6, 3.641, 20.142], [8.049, 0.863, 15.322], [9.496, 5.598, 17.017], [6.194, 1.088, 14.277], [0.769, 2.043, 17.196], [0.459, 8.871, 14.889], [4.592, 0.446, 17.532], [2.584, 3.172, 15.185], [1.066, 7.208, 16.707], [2.496, 7.743, 13.948], [8.717, 5.182, 14.688], [0.6, 9.398, 12.411], [6.24, 4.604, 16.177], [8.559, 8.058, 16.092], [10.383, 0.399, 16.209]]}, "run_times": ["melt and quench of 2 cells with the learned potential PET-MAD, 64 runs (164 atoms): 2,432 to 6,068 s each on 4 vCPUs (AMD EPYC, Intel Xeon).", "r²SCAN relaxation, 117 runs (164 atoms): 139 to 2,108 s each on 16 vCPUs (AMD EPYC, Intel Xeon).", "HSE06 single point, 2 runs (164 atoms): 415 to 482 s each on 16 vCPUs (AMD EPYC)."]}